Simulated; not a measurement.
{"formula": "FeCo3", "space_group": "I4/mmm", "property": "magnetocrystalline anisotropy and orbital moments", "method": {"name": "r²SCAN with spin–orbit coupling, in the projected form, by second variation, summed by tetrahedra", "program": "dft", "known_error": "On 20 ferromagnetic metals in our tests, given their measured structures and orders, it had the measured easy direction for 16 and the anisotropy constant within a factor of two for 10, but another order can reverse its sign. r²SCAN has no unique form for spins that can tilt. On 60 random magnets with small cells, in the DFT code but with smearing, older PAW data and coarser k-meshes, the spin–orbit part in its multicollinear form, which we trust less, differed from the projected form's by a median of 21%, and had the other sign for 6. In the projected form, second variation came within 10% of self-consistent runs for 56 of the 58 of those that had both."}, "notes": ["Spin–orbit coupling is added to the collinear state by second variation. In r²SCAN the spin moments within atomic spheres are Fe 2.89, Co1 1.94, Co2 1.91 μB. The magnetic atoms are taken to be those of Fe, Co1 and Co2.", "The anisotropy is for 0 K, and includes the dipolar energy. We haven't tested the orbital moments against measurements.", "An element's sites are numbered as they come in the structure.", "The remaining notes are on the crystal's structure and ground state.", "r²SCAN puts the magnetic metals Cr, Fe and Co too low in energy beside many of their compounds, so one that has been made can seem unstable, most of all where that element is among its competing phases.", "r²SCAN can give a metal moments that are too large, or that the real one lacks, and can choose the wrong order."], "caution": "The crystal's structure or ground state is in some doubt; see the notes after the results.", "values": {"anisotropy_constant_MJ_per_m3": -0.34, "anisotropy_energy_meV_per_magnetic_atom": -0.023, "easy_plane_at_right_angles_to": "c", "direction_is_clear_of_the_k_point_error": true, "field_that_turns_it_out_of_the_plane_T": 0.39, "spin_magnetisation_T": 2.16, "orbital_moments_μB": {"spins along c": {"Fe": 0.058, "Co1": 0.075, "Co2": 0.079}, "spins along a": {"Fe": 0.054, "Co1": 0.084, "Co2": 0.079}}}, "structure": {"cell": {"a": 3.549, "c": 7.016}, "sites": [["Fe", "2a", 0, 0, 0], ["Co", "2b", 0, 0, 0.5], ["Co", "4d", 0, 0.5, 0.25]], "relaxed_in": "r²SCAN", "starting_structure": "a calculated one from the Alexandria database"}, "ground_state": {"method": "r²SCAN", "program": "dft", "energy_above_hull_meV_per_atom": 108, "magnetic_order": "ferromagnetic"}, "notes_on_the_results": {"notes": ["The spins lie in the plane at right angles to c. Along c they cost 0.0234 meV per magnetic atom more, so K = −0.339 MJ/m³, to within about 0.031 from the k-points and how they are summed.", "In meV per magnetic atom, the energy along a less that along c is made of −0.0207 from spin–orbit coupling in second variation with smearing, −0.0026 from removing the smearing and −0.0001 from the dipolar fields between the atoms (without a sample's shape). Half the change in each element's spin–orbit energy is Fe +0.0039, Co −0.0244. That splits what two elements cause together equally between them, and would add up to the first part if second order were exact.", "Orbital moments are means over a site's atoms, projected on orthogonalised (Löwdin) atomic orbitals, in second variation, and positive where parallel to the atom's spin.", "As a magnet it has no easy axis, and so no magnetic hardness.", "The dipolar part is summed over the spin density of the run without spin–orbit coupling. It leaves out each atom's field on itself, taking an atom to be all the points that lie nearest to it.", "In its projected form, r²SCAN sees the spin density only along the direction that is being tested, so a tilt of the spins away from that direction has no exchange field.", "The finest k-mesh has 6,912 points. The directions' energies are summed on it by tetrahedra, which have no smearing but converge more slowly with the k-mesh. The density, the spin and orbital moments and the elements' shares have a Gaussian smearing of 0.1 eV. The PAW data and the cutoff, of 561 eV, are the defaults of the DFT code.", "The remaining notes are on the crystal's structure and ground state.", "Another structure of this formula, one from the Materials Project in space group Pm-3m, lies 11 meV per atom below the crystal."]}, "run_times": {"this_property": ["r²SCAN single point (4 atoms, 864 k-points, spin-polarised): 19 s on 4 vCPUs (Intel Xeon).", "NumPy and SciPy, dipolar sum over the spin density: 3 s on 4 vCPUs (Intel Xeon).", "r²SCAN single point with force-theorem magnetic anisotropy, continued from the converged state (4 atoms, 864 k-points, 6,912-point k-mesh for the non-self-consistent bands, spin-polarised): 2.3 min on 4 vCPUs (Intel Xeon).", "Together these used 11 vCPU-minutes."]}}